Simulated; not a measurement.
{"formula": "LiInUBr6", "space_group": "P-31c", "property": "orbital make-up of the electronic states", "method": {"name": "r²SCAN+U (U = 1 eV on uranium), with Löwdin's projections of the states", "program": "dft", "known_error": "We haven't tested it with a U on an f shell, and without a U another choice of orbitals often changes a share by 10 to 60% of itself, and typically moves a centre by 0.1 eV, or by 0.3 for an early metal's d and 0.7 for a metal's p."}, "notes": ["The DFT code projects the states on free atoms' orbitals, made orthogonal by Löwdin's method, and our own script averages over energy, so counts and shares are approximate.", "A shell's centre is the mean energy of the middle 80% of its filled states, over all its element's atoms, and its marks are the means around their 10% and 90% points. Its count includes its share of the bonds, so a formally empty shell has one too.", "Energies are from the valence-band top, and states are counted down to −12 eV, or −17 for In 5s, In 5p, U 6d and Br 4p. A shell may have gaps between its marks, so its centre is a mean and needn't be a level. Weight in a distant band can pull a mark far out, and the centre too.", "The U lowers the filled states of the shell that it acts on and raises the empty ones, so these figures depend on its size.", "In reality the 5f states of U are much changed by spin–orbit coupling and by correlation, which are left out, so their figures are only a rough guide.", "The shares of the highest filled and the lowest empty state are means over any states that are degenerate with them. Those within 0.3 eV can differ, since a flatter band nearby can outweigh that state.", "The rest of the states lies in shells that aren't named, such as most elements' outer s, or in no orbital, as between the atoms. Most metals' empty p shells aren't projected on, so their neighbours' counts and shares take in part of that weight.", "The d shell of U is wide enough to take in part of the neighbours' states, so its weight in the filled states can be too high.", "These states are calculated without spin–orbit coupling, which would split Br 4p and In 5p.", "The remaining notes are on the crystal's structure and ground state.", "The ground state's moments on uranium are the spins alone, without the orbital moments that spin–orbit coupling brings. The real moments on uranium, and their order, may be quite different, or they may vanish.", "In our tests on UO₂, CeO₂ and CeF₃, the gap in r²SCAN+U was about 1 to 3 eV too narrow (against the measured gaps in Chen and Kaltsoyannis, J. Phys. Chem. C 126, 11426, 2022; Lukens et al., Chemical Science, 2023; and Itoh et al., Journal of Luminescence, 2009).", "With spin–orbit coupling a gap in r²SCAN+U is usually too narrow, so it needn't be nearer the real one than the gap without.", "r²SCAN+U can choose the wrong magnetic order, or give one to a crystal that really has none."], "caution": "The crystal's structure or ground state is in some doubt; see the notes after the results.", "structure": {"cell": {"a": 7.138, "c": 14.346}, "sites": [["Li", "2c", "1/3", "2/3", 0.25], ["In", "2b", 0, 0, 0], ["U", "2d", "2/3", "1/3", 0.25], ["Br", "12i", -0.0021, 0.3651, 0.6374]], "relaxed_in": "r²SCAN+U (U = 1 eV on uranium)", "starting_structure": "a calculated one from the Alexandria database"}, "values": {"filled_shells": {"In 5s": {"electrons_per_atom": 1.9, "centre_eV": -2.46, "lower_mark_eV": -4.5, "upper_mark_eV": -0.5}, "In 5p": {"electrons_per_atom": 0.7, "centre_eV": null, "lower_mark_eV": null, "upper_mark_eV": -2.1}, "U 6d": {"electrons_per_atom": 2.2, "centre_eV": null, "lower_mark_eV": null, "upper_mark_eV": -2.3}, "U 5f": {"electrons_per_atom": 2.8, "centre_eV": -1.34, "lower_mark_eV": -2.5, "upper_mark_eV": -0.6}, "Br 4p": {"electrons_per_atom": 5.3, "centre_eV": -2.55, "lower_mark_eV": -3.7, "upper_mark_eV": -1.6}}, "shares_within_0.3_eV_of_the_valence_band_top_percent": {"Br 4p": 44, "In 5s": 33, "U 5f": 19, "U 6d": 1, "the rest": 3}, "shares_within_0.3_eV_of_the_conduction_band_bottom_percent": {"U 5f": 84, "Br 4p": 13, "In 5p": 1, "In 5s": 1, "the rest": 1}, "shares_of_the_highest_filled_state_percent": {"Br 4p": 48, "In 5s": 35, "U 5f": 15, "the rest": 1}, "shares_of_the_lowest_empty_state_percent": {"U 5f": 88, "Br 4p": 9, "In 5p": 1, "the rest": 2}, "other_spins_edge_below_the_valence_band_top_eV": 0.21, "other_spins_edge_above_the_conduction_band_bottom_eV": 1.04, "top_and_bottom_have_opposite_spins": false}, "ground_state": {"method": "r²SCAN+U", "program": "dft", "energy_above_hull_meV_per_atom": 56, "magnetic_order": "ferromagnetic", "kind_of_order_is_decided_in_this_method": false}, "notes_on_the_results": {"notes": ["Part of In 5p lies far down, among the s bands, which pull its lower mark down to −14.6 eV, and can pull its centre too, which comes out at −4.76 eV, so neither is given as a value.", "Part of U 6d lies far down, among the s bands, which pull its lower mark down to −14.8 eV, and can pull its centre too, which comes out at −4.77 eV, so neither is given as a value.", "The remaining notes are on the crystal's structure and ground state.", "The magnetic order is undecided, since the lowest states are too close to rank with confidence. The spins lie 7.1 Å or more apart and hardly couple, so they would be paramagnetic at all but the lowest temperatures.", "The gap depends on the order: in r²SCAN+U and on the same k-points, another state, with opposed spins and no net moment, has a gap that is 0.09 eV wider.", "The electrons with a U may settle in several states, and this is the lowest that a search found in this cell."]}, "run_times": {"this_property": ["r²SCAN+U single point with density of states (18 atoms, 48 k-points, 324-point k-mesh for the density of states, spin-polarised): 89 s on 16 vCPUs (Intel Xeon)."]}}